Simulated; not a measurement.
{"formula": "LaScPd2", "space_group": "R-3m", "property": "orbital make-up of the electronic states", "method": {"name": "r²SCAN, with Löwdin's projections of the states", "program": "our DFT code", "known_error": "In our tests on 61 crystals, our DFT code and VASP agreed within 0.05 eV on a centre and 1 point on a share nine times in ten, but another choice of orbitals often changes a share by 10 to 60% of itself, and typically moves a centre by 0.1 eV, or by 0.3 for an early metal's d and 0.7 for a metal's p."}, "notes": ["Our DFT code projects the states on free atoms' orbitals, made orthogonal by Löwdin's method, and our own script averages over energy, so counts and shares are approximate.", "A shell's centre is the mean energy of the middle 80% of its filled states, over all its element's atoms, and its marks are the means around their 10% and 90% points. Its count includes its share of the bonds, so a formally empty shell has one too.", "Energies are from the Fermi level, and states are counted down to −12 eV, or −17 for La 5d and Sc 3d. A shell may have gaps between its marks, so its centre is a mean and needn't be a level. Weight in a distant band can pull a mark far out, and the centre too.", "Densities of states are of both spins, and are converged to about 5%, except beside narrow peaks and in dips. Those at the Fermi level are averaged over about 0.1 eV, so beside a steep edge they take in its tail.", "The rest of the states lies in shells that aren't named, such as most elements' outer s, or in no orbital, as between the atoms. Most metals' empty p shells aren't projected on, so their neighbours' counts and shares take in part of that weight.", "The d shells of La and Sc are wide enough to take in part of the neighbours' states, so their weight in the filled states and at the Fermi level can be too high.", "The f shell of La is empty in the free atom, so its count is mixed in from other states, and its weight in the filled states and at the Fermi level depends much on the projection."], "structure": {"cell": {"a": 4.596, "c": 14.84}, "sites": [["La", "3a", 0, 0, 0], ["Sc", "3b", 0, 0, 0.5], ["Pd", "6c", 0, 0, 0.2146]], "relaxed_in": "r²SCAN", "starting_structure": "a calculated one from the Alexandria database"}, "values": {"filled_shells": {"La 5d": {"electrons_per_atom": 2.2, "centre_eV": -2.02, "lower_mark_eV": -4.3, "upper_mark_eV": -0.2}, "La 4f": {"electrons_per_atom": 0.2, "centre_eV": -2.08, "lower_mark_eV": -4.0, "upper_mark_eV": -0.2}, "Sc 3d": {"electrons_per_atom": 1.6, "centre_eV": -2.17, "lower_mark_eV": -4.3, "upper_mark_eV": -0.2}, "Pd 4d": {"electrons_per_atom": 9.3, "centre_eV": -3.39, "lower_mark_eV": -4.3, "upper_mark_eV": -2.5}}, "states_at_the_fermi_level_per_eV_per_atom": 0.76, "mean_states_per_eV_per_atom_in_ranges_from_the_fermi_level": {"−1.5 to 0 eV": 0.56, "−0.3 to 0 eV": 0.75, "0 to 0.3 eV": 0.81, "0 to 1.5 eV": 1.0}, "shares_at_the_fermi_level_percent": {"La 5d": 35, "Sc 3d": 33, "Pd 4d": 7, "La 4f": 3, "the rest": 22}, "states_at_the_fermi_level_per_eV_per_atom_of_its_element": {"La 5d": 1.07, "La 4f": 0.095, "Sc 3d": 1.01, "Pd 4d": 0.11}}, "ground_state": {"method": "r²SCAN", "program": "our DFT code", "energy_above_hull_meV_per_atom": 79, "magnetic_order": "none"}, "notes_on_the_results": {"notes": ["Within 1.5 eV of the Fermi level the density of states, per eV and atom and averaged over about 0.1 eV, is highest (2.05) at +1.35 eV. Within 1.5 eV of the Fermi level it is lowest (0.21) at −0.95 eV."]}, "run_times": {"this_property": ["Our DFT code, r²SCAN single point with density of states (4 atoms, 9×9×9 k-mesh, 17×17×17 k-mesh for the density of states): 40 s on 4 vCPUs (Intel Xeon)."]}}